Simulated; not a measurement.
{"formula": "Sn6Sb2AsTe3", "space_group": "C2/m", "property": "Bader charges", "method": {"name": "r²SCAN+rVV10, with Bader's analysis of the density", "program": "our DFT code", "known_error": "In our tests on over 100 crystals, our DFT code's and VASP's mean charges of an element differed by 0.01 e in the median, and by about 0.3 e at most, in perchlorates, where our DFT code's match a calculation with all the electrons."}, "notes": ["A Bader charge is not an oxidation state: in a salt it's usually smaller, and in an alloy it also counts how the atoms share the space.", "Our own script averages the atoms' charges, and gives any maximum of the density on a bond between two like atoms of a non-metal or metalloid to those atoms.", "Electrons between the atoms, as in an electride, count as an atom's unless the density has a maximum there.", "The values leave out spin–orbit coupling."], "structure": {"cell": {"a": 7.485, "b": 12.908, "c": 7.561, "beta": 108.68}, "sites": [["Sn", "4i", 0.2421, 0, 0.7661], ["Sn", "8j", 0.2352, 0.1594, 0.23], ["Sb", "4g", 0, 0.3342, 0], ["As", "2a", 0, 0, 0], ["Te", "2d", 0, 0.5, 0.5], ["Te", "4h", 0, 0.1699, 0.5]], "relaxed_in": "r²SCAN+rVV10", "starting_structure": "a calculated one from the Alexandria database"}, "values": {"mean_charges_e": {"Sn": 0.57, "Sb": -0.45, "As": -0.82, "Te": -0.57}, "mean_basin_volumes_Å3": {"Sn": 24.8, "Sb": 32.1, "As": 27.3, "Te": 35.3}}, "ground_state": {"method": "r²SCAN+rVV10", "program": "our DFT code", "energy_above_hull_meV_per_atom": 38, "magnetic_order": "none"}, "run_times": {"this_property": ["Our DFT code, r²SCAN+rVV10 single point with Bader charges (12 atoms, 256 k-points): 34 s on 16 vCPUs (Intel Xeon)."]}}